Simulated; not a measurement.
{"material": "amorphous Hf₅₇Al₄₃ oxide", "family": "amorphous high-κ oxides", "design": {"base": "Al", "second": "Hf", "second_percent": 57, "third": null, "third_percent": 0, "fourth": null, "fourth_percent": 0, "nitrogen": 0}, "nominal_atomic_percent": {"Al": 15.44, "Hf": 20.47, "O": 64.09}, "method": "The learned potential PET-MAD-S 1.6 cooled 6 melts of about 103 atoms (starting temperature 3800 to 4400 K) at 84 to 97 K/ps, with its pressure corrected to DFT's, to 45% of their starting temperature, and then to 300 K in a few ps. r²SCAN+rVV10 then relaxed each glass's atoms and volume at 0 K. Springs kept the hot anions from pairing. So fast a quench leaves more disorder than a real glass has, and the composition may really crystallise or unmix. VASP then calculated the cells in r²SCAN+rVV10 at one k-point, without spin. A learned potential proposes how the ions follow a strain or a field, and directions in which it slides are pinned. That can leave one cell's modulus a fifth too high. The moduli are Voigt's averages, an upper bound. Neighbours are counted within 1.32 times the cation's usual distance to its three nearest anions, and their means are over the cations. The mean bond length averages each kind of bond's median. The formation energy is from the elements' crystals and molecules, with no correction. The electrons' responses are plain r²SCAN's. The spectrum is of independent electrons on a finer mesh, with the empty bands raised by HSE06's shift. Tauc's line is fitted where α is 30,000 to 200,000 per cm, and no gap is given where it ends well below the cells' lowest transitions. The index is at 633 nm, from ε∞ in a finite field, with that spectrum's dispersion.", "check_against_measurements": {"summary": "Against measurements on dense films and bulk glasses of oxides and oxynitrides, this method's mean error, and its root-mean-square error in a change, were: density 1% low and 5% (45 cases); Young's modulus 18% low and 21% (29 cases); index 1% high and 3% (34 cases); dielectric constant κ 3% low and 37% (76 cases); Tauc gap 13% low and 23% (31 cases, and 1 with no value). Over amorphous materials of all sorts, they were 1% high and 2% for 50 bond lengths, and 1% high and 13% for 53 coordination numbers. No formation energy or thermal conductivity was compared.", "properties": {"density": {"bar": "met", "least_change_taken_as_resolved": "12%"}, "Young's modulus": {"bar": "missed, with an error in a change of 21% (23% among films), against a bar of 11% and 64% for predicting no change", "least_change_taken_as_resolved": "26%"}, "refractive index": {"bar": "missed, with an error in a change of 4.1% among films, against a bar of 3.5% and 19% for predicting no change", "least_change_taken_as_resolved": "7%"}, "dielectric constant κ": {"bar": "missed, with an error in a change of 37% (45% among films), against a bar of 15% and 90% for predicting no change", "least_change_taken_as_resolved": "57%"}, "Tauc gap": {"bar": "missed, with an error in a change of 23%, against a bar of 9% and 39% for predicting no change", "least_change_taken_as_resolved": "26%"}, "mean bond length": {"bar": "missed, with an error in a change of 2.7% among films, against a bar of 2% and 22% for predicting no change", "least_change_taken_as_resolved": "4%"}, "mean coordination number": {"bar": "missed, with an error in a change of 13% (15% among films), against a bar of 10% and 69% for predicting no change", "least_change_taken_as_resolved": "17%"}}}, "density_g_per_cm3": {"mean": 7.38, "standard_error": 0.041, "cells": 6}, "youngs_modulus_gpa": {"mean": 155.003, "standard_error": 6.291, "cells": 6}, "refractive_index": {"mean": 1.951, "standard_error": 0.006, "cells": 4}, "static_dielectric_constant": {"mean": 15.287, "standard_error": 0.718, "cells": 4}, "tauc_gap_ev": {"mean": 5.743, "standard_error": 0.02, "cells": 4}, "mean_coordination": {"mean": 5.748, "standard_error": 0.045, "cells": 6}, "mean_bond_length_angstrom": {"mean": 2.003, "standard_error": 0.001, "cells": 6}, "formation_energy_ev_per_atom": {"mean": -3.531, "standard_error": 0.005, "cells": 6}, "neighbours": {"Al": {"O": {"number": 4.719, "median_distance_angstrom": 1.816}}, "Hf": {"O": {"number": 6.532, "median_distance_angstrom": 2.106}}, "O": {"Al": {"number": 1.144, "median_distance_angstrom": 1.816}, "Hf": {"number": 2.078, "median_distance_angstrom": 2.106}}}, "spectrum": {"note": "Near and below the gap it includes the defect states that so fast a quench leaves.", "photon_energy_ev": [4.7, 5.2, 5.7, 6.2, 6.7, 7.2, 7.7, 8.2, 8.7], "epsilon_2": [0.0, 0.001, 0.028, 0.238, 0.875, 2.069, 3.195, 3.878, 4.135]}, "notes_on_the_results": {"remarks": ["HSE06's highest filled and lowest empty levels at Γ, which may be a defect's, lie 5.56, 5.64, 5.43, 5.30 eV apart in the cells. It puts the six levels on each side of the gap 1.14 eV further apart, on average, than r²SCAN does.", "Tauc's line is fitted to the cells' mean r²SCAN spectrum of independent electrons, raised by that much, where α is 30,000 to 200,000 cm⁻¹. α first reaches 10,000 cm⁻¹ at 5.90 eV and 100,000 cm⁻¹ at 6.65 eV.", "The cells' own indices are 1.959, 1.940, 1.942, 1.963, and those cells' mean density is 7.346 g/cm³."]}, "run_times": ["melt and quench on the learned potential PET-MAD-S 1.6 (with VASP's single points, to correct its pressure), 4 runs (103 atoms): 2,897 to 6,478 s each on 4 vCPUs (AMD EPYC, Intel Xeon).", "r²SCAN+rVV10 relaxation in VASP, 6 runs (103 atoms): 232 to 1,431 s each on 16 vCPUs (AMD EPYC, Intel Xeon).", "r²SCAN response to a field in VASP, 4 runs (103 atoms): 755 to 1,940 s each on 16 vCPUs (AMD EPYC, Intel Xeon).", "r²SCAN+rVV10 force constants in VASP, 4 runs (103 atoms): 427 to 759 s each on 16 vCPUs (AMD EPYC, Intel Xeon).", "r²SCAN+rVV10 elastic constants in VASP, 6 runs (103 atoms): 656 to 1,142 s each on 16 vCPUs (AMD EPYC, Intel Xeon).", "HSE06 levels in VASP, 4 runs (103 atoms): 126 to 243 s each on 16 vCPUs (AMD EPYC, Intel Xeon).", "r²SCAN optical spectrum in VASP, 4 runs (103 atoms): 424 to 950 s each on 16 vCPUs (AMD EPYC, Intel Xeon).", "melt and quench on the learned potential PET-MAD-S 1.6, 2 runs (103 atoms): 4,311 to 4,903 s each on 4 vCPUs (Intel Xeon)."]}